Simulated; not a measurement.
{"defect": "a dangling bond on C, backed by three C (a C on a Si site of the top layer)", "passivant": "OH", "place": "1.1 Å into the 4H-SiC from interface 1, the Si face, (0001), of 4H-SiC under SiO₂", "stack": "SiO₂ on the polar faces of 4H-SiC (model 4)", "series": ["one dangling bond's passivants (at H183, a dangling bond on C, backed by three C (a C on a Si site of the top layer)) in a stack of SiO₂ on the polar faces of 4H-SiC (model 4), by the passivant"], "model": "The clean cell has 280 atoms and is 11.1 × 11.1 Å in the plane. It repeats 15 Å of 4H-SiC and 11 Å of amorphous SiO₂, with no vacuum. In the plane the 4H-SiC has r²SCAN's lattice constant (a = 3.078 Å). The film is one small, fully bonded network of about 2.3 g/cm³, which stands in for the glass. Interface 1 has 11 Si–O bonds to the film, with one C adatom on a hollow between three Si (the H3 site) and one C atom on a Si site of the top plane. Interface 2 has six C–Si and three C–O bonds to the film. The cell is one of 48 networks that were annealed by switching bonds under a model of springs, with eight H atoms on chosen sorts of site. The learned potential PET-MAD relaxed the lowest, and r²SCAN chose among eight for a low energy, a clean gap, a small field in the channel and a usual density. The cell was aged until 47 anneals and pushes with PET-MAD proposed nothing that r²SCAN put 0.01 eV lower. r²SCAN then relaxed its atoms and its period. A real interface has many local structures, and this is only one.", "method": "Plane-wave PAW DFT in our DFT code, with waves that fade out about a cutoff of 510 eV and end at 561, the one k-point (¼, ¼, ¼) and 0.01 eV of Gaussian smearing. The meta-GGA r²SCAN and the screened hybrid HSE06 each relaxed all the atoms, at a fixed lattice. The learned potential PET-MAD, which knows no charge, relaxed 11 starts of the bare defect and 50 with the passivant, and proposed their forms. Rough neutral single points, and then the relaxed states' orbitals, suggested which charges could be stable with the Fermi level between about -1.6 and 4.7 eV on HSE06's scale below. No charge past ±4 was tried, nor past ±2 in a cell that differs from the clean one only by an O atom or an added H. r²SCAN relaxed the likeliest forms, and any that were built by rule, with the charge +1, 0 or −1 when bare and 0 with the passivant. In each charge that the passivated one held, it also relaxed any new form among the lowest two that another learned potential found from those forms and 32 or more distortions. For the passivated defect that search had two rounds, whose starts and forms are counted together, repeats included. The second had more and other distortions, and handed up to twice as many forms to r²SCAN. HSE06 relaxed the lowest of them, and further starts. Each charge's lowest state was then solved again with a free spin and a search for lower electronic states. A charge counts only if it stays at the defect, and its periodic images are removed by this study's own solution of Komsa and Pasquarello's model for layered dielectrics. The single points are only of the charges that HSE06 holds. So small a cell can't show a shallow level. A layer's band edges are calculated apart, in the same functional on a k-mesh, and lined up by the potential at its inner atoms. They are the bulk material's, and lack a thin layer's confinement, though a monolayer's are those of the lone sheet. A crystal's have r²SCAN's shift from spin–orbit coupling, which nothing else has, and a glass's lie in the tails of its bands. No energy has vibrations or temperature.", "known_errors": "Against 10 measured activation energies of H₂'s reaction with dangling bonds and of the H's loss, with zero-point terms, HSE06 was 0.35 eV off on average (16% of their size). That missed our marks, but beat predicting no change between like cases. The others' mean misses were: HISS 0.36 eV (17%), r²SCAN 0.39 eV (18%). At the Si and Ge of a channel, its barriers counted from H₂ in the gas were on average 0.33 eV too low (21%), and its energies to free an H atom 0.48 eV too high (18%). Some of the measured barriers count from H₂ dissolved in the oxide, which could move that first error by 0.1 eV (6%) either way. Those are all in Si, SiGe, SiC or SiO₂, and no other material's, passivant's or step's energy was checked. r²SCAN's anharmonic X–H stretches were on average 2.6% from 12 measured ones, some of them on free surfaces. That failed our check, as it did no better between like cases than predicting no change. Against 10 measured levels of dangling bonds at Si and SiC under SiO₂, HSE06 was 0.58 eV off on average (28% of the gap). That failed our check, as it did no better between like cases than predicting no change. On Si its +1/0 levels were on average 0.31 eV too low (28%), and its 0/−1 levels 0.13 eV too high (12%). On SiC those of a C adatom over a second-layer C, which may not be the measured centre, were 2.01 eV too high (62%). On the hollow site, which was tried afterwards, its +1/0 level was 0.43 eV too low (13%), and its 0/−1 level 0.92 eV too high (28%). Against 46 measured levels of main-group defects in bulk crystals, placed in the middle of such stacks' channels, HSE06 gave a value for 43, and was 0.13 eV off on average (7% of the gap). That missed our marks, but beat predicting no change between like cases. Against 24 measured levels of transition metals placed likewise, HSE06 was 0.18 eV off on average (13% of the gap). That passed our check. Against 9 measured levels in insulators, which are less surely assigned, HSE06 gave a value for 7, and was 0.54 eV off on average (8% of the insulator's calculated gap), mostly too low. That missed our marks, but beat predicting no change between like cases. Against 36 measured valence offsets at insulators, HSE06 was 0.73 eV off on average (36% of their size), mostly too low. That missed our marks, but beat predicting no change between like cases. HSE06's isotropic hyperfine couplings were a median of 22% from 9 measured ones. That missed our marks, but beat predicting no change between like cases. This stack's HSE06 barrier for holes from 4H-SiC into amorphous SiO₂, at its (0001) face, is 0.30 eV (11%) under the median of 4 laboratories' measurements, which span 1.1 eV. This stack's HSE06 barrier for electrons from the valence edge of 4H-SiC into amorphous SiO₂, at its (0001) face, is 1.05 eV (18%) under one laboratory's measurement. A 4×4 k-mesh moved r²SCAN's formation energies of seven defects by up to 0.03 eV (about 1%) in a stack on Si that is 12 Å wide, and a Si vacancy's by 0.18 eV (about 5%) in one of 11 Å. The search for forms had one round unless the method says two, and it can miss a lower one, above all in a glass. After one round, a harder search put some charge over 0.1 eV lower in r²SCAN in 18 of 70 random defects, by 0.55 eV on average (19% of those formation energies) and up to 1.3. After two, a third round did so in 8 of 50 others, by 0.47 eV on average (23% of those formation energies) and up to 1.0. A state with fewer than two unpaired electrons had our DFT code's light search for lower electronic states, and its standard one lowered none of 180 such states. In 139 defects, VASP's r²SCAN levels on the same structures differed by 0.02 eV on average (0.8% of the first layer's HSE06 gap). In 73 cases drawn at random, a wider search from another seed found a passivated form over 0.1 eV lower in r²SCAN for 21, by up to 3.44 eV (74% of its binding energy). In 69 cases, VASP's r²SCAN binding energy on the same structures differed by 0.03 eV on average (0.5%).", "notes": ["The stack was built round an H atom at this site, so a larger passivant may have less room than one that was there as the insulator grew.", "In each charge the search preferred forms in which the passivant stays as a cap on that atom. One with other bonds can be lower.", "Bare: At a level outside the gap of 4H-SiC, one of the two charges would in time give its carrier to those bands. It stays at the defect here, since this thin cell's gap is wider or its own atoms hold it.", "With the passivant: No other charge was run, as no form had an orbital at the defect that could take one in that range. This cell can't show a shallow level.", "With the passivant: The defect may have further levels in its own layer's wider gap, since a charge whose orbital lies in the bands of 4H-SiC can't be kept on it here.", "With the passivant: In charge 0 it lies 0.2 Å into the amorphous SiO₂ from interface 1, the Si face, (0001), of 4H-SiC under SiO₂."], "conventions": "Edges, levels and orbitals count from each functional's own valence edge of 4H-SiC, where that layer comes nearest to the bare defect. A built-in field makes that edge vary with depth, which moves any energy that changes the charge. A binding energy is what it takes to remove the passivant, and a reaction energy is negative where passivation gives energy off. An energy at an edge or at mid-gap has the Fermi level there in 4H-SiC, and each defect in its lowest held charge. Atoms keep their numbers in the clean stack, added ones follow those, and z runs across the layers. Each near atom is at its periodic image nearest the defect, so a bond may cross the cell's edge. An IAO charge is an atom's charge in our DFT code's intrinsic atomic orbitals.", "band_edges_eV": {"HSE06": {"4H-SiC": {"valence": 0.0, "conduction": 3.13}, "amorphous SiO₂": {"valence": -2.52, "conduction": 4.95}}, "HISS": {"4H-SiC": {"valence": 0.0, "conduction": 3.67}, "amorphous SiO₂": {"valence": -2.87, "conduction": 5.67}}, "TASK": {"4H-SiC": {"valence": 0.0, "conduction": 2.96}, "amorphous SiO₂": {"valence": -2.3, "conduction": 6.19}}, "r²SCAN": {"4H-SiC": {"valence": 0.0, "conduction": 2.6}, "amorphous SiO₂": {"valence": -2.1, "conduction": 4.26}}, "G₀W₀ from HSE06, in the bulk crystal, on HSE06's scale, with no like correction to the defect's levels": {"known_error": "G₀W₀'s edges aren't shown to be better than the hybrids'. It has no vertex terms or vibrations, its gap of Si is 1.41 eV, or 26% over the 1.12 measured at room temperature, and a start from r²SCAN made seven crystals' gaps 6 to 15% narrower.", "4H-SiC": {"valence": -0.68, "conduction": 3.01}}}, "binding_energy_eV": {"against a free OH radical": {"with both in charge 0": {"HSE06": 3.68, "HISS": 3.71, "r²SCAN": 3.76}, "at the valence edge": {"HSE06": 2.21, "HISS": 2.05, "r²SCAN": 2.71}, "at mid-gap": {"HSE06": 3.68, "HISS": 3.71, "r²SCAN": 3.76}, "at the conduction edge": {"HSE06": 3.68, "HISS": 3.71, "r²SCAN": 3.76}}}, "reaction_energy_at_mid-gap_eV": {"exchanging atoms with O₂ molecules and H₂ molecules": {"HSE06": -3.29, "HISS": -3.48, "r²SCAN": -3.31}, "from H₂O, giving off 1/2 H₂": {"HSE06": -0.68, "HISS": -0.72, "r²SCAN": -0.83}}, "effect on the gap of 4H-SiC": {"bare, it has a deep level in the gap; with the passivant, it is neutral across the gap": ["HSE06", "HISS", "r²SCAN"]}, "lowest_held_charges_as_the_Fermi_level_rises_through_that_gap": {"bare": {"HSE06": ["+1", "0"], "HISS": ["+1", "0"], "TASK": ["+1", "0"], "r²SCAN": ["+1", "0"]}, "passivated": {"HSE06": ["0"], "HISS": ["0"], "r²SCAN": ["0"]}}, "charge_transition_levels_eV": {"bare": {"+1/0": {"HSE06": 1.48, "HISS": 1.66, "TASK": 1.17, "r²SCAN": 1.05}, "0/−1": {"HSE06": 3.35, "HISS": 3.95, "TASK": 3.08, "r²SCAN": 2.87}}, "passivated": "No deep level was found."}, "agreement_of_the_functionals": {"spread_of_the_binding_energy_at_mid-gap": "0.08 eV, or 2% of HSE06's binding energy", "all_give_the_reaction_with_the_elements_one_sign": true, "all_give_one_effect_on_the_gap": true}, "bare_at_mid-gap_in_HSE06": [{"charge": "0", "net_spin_moment_mu_B": 1, "atoms": [{"atom": "C169", "bonds_angstrom": {"C153": 1.575, "C152": 1.575, "C155": 1.578}, "bond_angles_degrees": [117.2, 117.7, 117.8], "iao_charge": 0.01, "iao_charge_in_the_clean_stack": -0.1}], "largest_move_of_a_host_atom_angstrom": {"within 5 Å": 0.17, "beyond": 0.01}, "hirshfeld_spins": {"C169": 0.57}, "hyperfine_couplings_MHz": [{"atom": "C169", "isotope": "C-13", "isotropic": 177.4, "principal_values": [105.4, 105.4, 321.3]}, {"atom": "Si137", "isotope": "Si-29", "isotropic": -73.7, "principal_values": [-85.5, -68.0, -67.5]}, {"atom": "Si140", "isotope": "Si-29", "isotropic": -73.6, "principal_values": [-85.3, -68.1, -67.5]}, {"atom": "C153", "isotope": "C-13", "isotropic": -19.7, "principal_values": [-21.7, -20.1, -17.3]}], "localised_orbitals": [{"eV": 1.12, "spin": "up", "filling": 1.0, "share_on_the_near_atoms": 0.83, "largest_shares": {"C169": 0.44}}], "included_correction_for_periodic_images_eV": 0.0}], "passivated_in_HSE06": [{"charge": "0", "net_spin_moment_mu_B": 0, "atoms": [{"atom": "O281", "bonds_angstrom": {"H282": 0.963, "C169": 1.395}, "bond_angles_degrees": [110.3], "iao_charge": -0.55}, {"atom": "H282", "bonds_angstrom": {"O281": 0.963}, "iao_charge": 0.38}, {"atom": "C169", "bonds_angstrom": {"O281": 1.395, "C152": 1.634, "C155": 1.648, "C153": 1.666}, "bond_angles_degrees": [102.4, 107.3, 109.7, 111.6, 111.8, 113.5], "iao_charge": 0.29, "iao_charge_in_the_clean_stack": -0.1}], "new_bonds_angstrom": {"C169–O281": 1.4, "O281–H282": 0.96}, "largest_move_of_a_host_atom_angstrom": {"within 5 Å": 0.07, "beyond": 0.03}, "included_correction_for_periodic_images_eV": 0.0, "near_atoms_angstrom": {"O281": [-0.15, -0.28, 0.33], "H282": [0.31, 0.47, 0.72], "C169": [-0.15, -0.18, -1.06], "C155": [1.36, 0.28, -1.52], "C153": [-1.3, 0.92, -1.54], "C152": [-0.54, -1.7, -1.52], "O233": [1.67, 2.15, 0.64], "Si173": [1.87, 2.05, -0.99], "O241": [-1.14, 2.71, 0.64], "Si172": [2.78, -0.87, -0.85], "Si170": [-1.02, 2.73, -0.99], "O280": [1.58, 0.15, 2.72], "O234": [2.98, -0.8, 0.78], "Si167": [-3.09, 0.55, -0.9], "Si177": [0.66, -3.07, -0.89], "Si166": [-2.28, -2.31, -1.0], "O249": [-0.75, 1.39, 3.03], "Si140": [1.52, 0.33, -3.43], "Si138": [-1.43, 1.05, -3.44], "Si137": [-0.58, -1.85, -3.43], "C124": [-0.16, -0.16, -4.1]}}], "hydrogen's_vibrations_in_r²SCAN": {"charge": "0", "stretches_with_only_that_bond's_atoms_moving_per_cm": [{"bond": "O281–H282", "length_angstrom": 0.967, "with_H": {"harmonic": 3698, "anharmonic_fundamental": 3509}, "with_D": {"harmonic": 2692, "anharmonic_fundamental": 2591}}]}, "higher_forms_with_the_passivant": {"charge 0": {"r²SCAN": [{"eV_higher": 0.05, "net_spin_moment_mu_B": 0, "new_bonds_angstrom": {"C169–O281": 1.4, "O281–H282": 0.97}}, {"eV_higher": 0.1, "net_spin_moment_mu_B": 0, "new_bonds_angstrom": {"C169–O281": 1.4, "O281–H282": 0.97}}]}}, "run_times": ["r²SCAN relaxation in our DFT code, 9 runs (279 to 281 atoms): 35 to 218 s each on 16 vCPUs (AMD EPYC, Intel Xeon).", "search of the defect's forms with the learned potential PET-MAD, 3 runs (279 to 281 atoms): 244 to 515 s each on 16 vCPUs (AMD EPYC, Intel Xeon).", "r²SCAN single point with a search for lower states in our DFT code, 5 runs (279 to 281 atoms): 97 to 285 s each on 16 vCPUs (AMD EPYC, Intel Xeon).", "r²SCAN rough single points on the proposed forms in our DFT code, 4 runs (279 to 281 atoms): 63 to 225 s each on 16 vCPUs (AMD EPYC, Intel Xeon).", "HSE06 relaxation in our DFT code, 2 runs (280 to 281 atoms): 266 to 319 s each on 16 vCPUs (AMD EPYC, Intel Xeon).", "HSE06 single point with a search for lower states in our DFT code, 4 runs (279 to 280 atoms): 32 to 41 s each on one H200.", "HSE06 relaxation in our DFT code, 3 runs (279 atoms): 14 to 23 s each on one H200.", "HISS single point with a search for lower states in our DFT code, 4 runs (279 to 280 atoms): 43 to 75 s each on one H200.", "TASK single point with a search for lower states in our DFT code, 4 runs (279 to 280 atoms): 117 to 280 s each on 16 vCPUs (AMD EPYC, Intel Xeon).", "relaxations with a learned potential, and not DFT, 2 runs (281 atoms): 8 to 12 s each on one shared H100.", "HSE06 single point with a search for lower states in our DFT code (281 atoms): 30 s on one H100.", "HISS single point with a search for lower states in our DFT code (281 atoms): 44 s on one H100.", "r²SCAN displacements of hydrogen in our DFT code (281 atoms): 333 s on 16 vCPUs (Intel Xeon)."]}